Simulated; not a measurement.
{"fragment": "HCN", "formula": "CHN", "covered_by": "N*, 6 in the cell, or 5.9 a nm²", "face": "Ru(0001)", "about": "Part of a network of reactions for the thermal atomic layer deposition of Ru on itself. The slab was cut from the crystal at rev-vdW-DF2's lattice (a = 2.711, c = 4.276 Å), and is 6.4 Å thick, with its lowest 50% of atoms held. In rev-vdW-DF2's tests of this slab with Cl, CO and an adatom, a finer k-mesh than the energies' moved an energy of adsorption by up to 0.01 eV (0.5%), a wider cell (where the site was the same) by 0.01 eV (0.6%), and more held layers by 0.07 eV (3.3%), where the percentages are of those energies' mean size.", "method": "Plane-wave PAW DFT in our DFT code. rev-vdW-DF2 made the structures and vibrations, from starts that learned potentials proposed, and r²SCAN+rVV10, optB88-vdW and RPBE are single points on those structures. optB88-vdW is close kin to rev-vdW-DF2, so their agreement shows little. RPBE has no dispersion, so it binds large fragments too weakly, to the slab and to each other. A star marks what is adsorbed. Energies are electronic, with no zero-point energy unless they say so. PET-MAD ran with D3 dispersion. The slab is Ru64, with its lowest 32 atoms held, in a cell of 1.02 nm² by 22.5 Å, with a dipole correction. Its k-mesh is 2×2 shifted for structures and 3×3 shifted for energies, which are extrapolated from a Gaussian smearing of 0.2 eV. Each energy had a search for lower electronic states. rev-vdW-DF2's also tested for a magnet, and the other methods have spin only where it found one. In a bond or a structure the slab's atoms are marked (s) and the layer's (l), and z is from the slab's highest atom under the layer alone. Atoms count as bonded within 1.22 times the sum of their covalent radii plus 0.1 Å, and hollows of different stacking aren't told apart. Wavenumbers are with the slab held still, so by the reduced mass the stretch of a bond to one of its atoms is too low, by up to about half where that atom is much the lighter. The layer is held still too, so the stretch of a heavy atom's bond to one of its light atoms can be several times too low. The layer's copies are spectators, and whatever the equation names is added to them. Every structure has that same count, which stay whole on the slab but are arranged anew, and its energy is taken against the layer alone, as its own search arranged it, which needn't be the lowest way. What is added can squeeze the spectators into the rest of a small cell, which can cost more than on a wide face at this coverage. Only a metal atom that is added, bare or in a complex, may bond to spectators, and not if one of its ligands is their like. Any other bond to one counts as another species, and so as another step. Whether such a layer would form, or last at a process's temperature, isn't tested here.", "the_layer_alone_in_rev-vdW-DF2": {"copies_by_their_bonds": {"N to 3 Ru": 6}}, "known_errors": ["Against 9 binding energies of H, O and small molecules on Ru, Rh and Ir, derived from measurements, the mean absolute error was 0.33 eV (29% of the mean size) in rev-vdW-DF2, 0.49 (43%) in r²SCAN+rVV10, 0.33 (29%) in optB88-vdW and 0.29 (25%) in RPBE. In rev-vdW-DF2, all of them were too strong. RPBE's error is mostly that of NH₃ and two alkanes, which it binds too weakly or not at all. In rev-vdW-DF2, 7 differences between them of over 0.2 eV (0.61 on average) were 25% off, and 100% had the right sign. So rev-vdW-DF2 missed our pass mark (0.2 eV and 25%, with differences under 50% off and 85% right in sign). Trends between faces are barely tested. No measured case had a halogen, a precursor or a large ligand, or was on Mo or a compound.", "That check is of clean faces. Among spectators only two values were checked, water's binding among O on Ru and CO's barrier to burning among O on Rh (with 0.44 of a layer, against the measured 0.5), and the mean absolute error was 0.18 eV (20% of the mean size) in rev-vdW-DF2, 0.33 (37%) in r²SCAN+rVV10, 0.18 (21%) in optB88-vdW and 0.27 (30%) in RPBE. These are too few for a pass.", "A lower arrangement may exist. A fragment that is no step's reactant has seldom had such a start.", "Of 161 random states and tops on covered faces, a search twice as long from another seed found one lower by over 0.1 eV for 29 (18%), by 1.12 eV at most, and only a higher one for 25. It found one for 1 of the 2 that had none.", "In 14 random cases with no spin in the narrower cells, VASP's r²SCAN+rVV10 gave the saddles' heights over their two ends within 0.008 eV of this program's on average (1.0% of their mean size), and 0.04 eV at worst."], "search": "The learned potential PET-MAD relaxed 56 starts, and then 32 changes to the lowest. Another learned potential relaxed the lowest again. DFT relaxed 5 of the proposed structures.", "reaction": "HCN(g) → HCN*", "its_energy_eV": {"covered": {"rev-vdW-DF2": -1.21, "r²SCAN+rVV10": -1.38, "optB88-vdW": -1.06, "RPBE": -0.37, "range": "1.01 eV, 100% of their mean size (0.32 eV without RPBE)", "signs": "agree"}, "clean": {"rev-vdW-DF2": -2.05, "r²SCAN+rVV10": -2.3, "optB88-vdW": -1.86, "RPBE": -1.21}}, "rise_from_the_clean_face_eV": {"rev-vdW-DF2": 0.84, "r²SCAN+rVV10": 0.92, "optB88-vdW": 0.8, "RPBE": 0.84, "range": "0.12 eV, 14% of their mean size (0.12 eV without RPBE)", "signs": "agree"}, "in_rev-vdW-DF2": {"bonded": "C to 2 Ru; N to 3 Ru", "bonded_on_the_clean_face": "C to 3 Ru; N to 3 Ru", "bonds_to_the_slab_Å": {"C1–Ru(s)": [2.13, 2.15], "N3–Ru(s)": [2.0, 2.15, 2.36]}, "own_bonds_Å": {"C1–H2": 1.1, "C1–N3": 1.33}, "bader_charge_e": -0.63, "bader_charges_e": {"C1": 0.26, "H2": 0.12, "N3": -1.01}, "work_function_eV": {"the_layer_alone": 5.84, "with_it": 5.65}, "wavenumbers_cm-1": "135 239 295 433 513 708 1052 1222 2990", "to_the_nearest_spectators_Å": ["C1–N(l) 3.07", "N3–N(l) 3.21", "N3–N(l) 3.28"], "structure_Å": "C1 0.00 0.00 1.58; H2 -0.49 -0.20 2.54; N3 1.31 -0.14 1.39; Ru(s) 0.29 -1.24 -0.15; Ru(s) -1.01 1.04 0.01; Ru(s) 2.96 -1.20 0.07; Ru(s) 1.61 1.11 -0.15; N(l) -2.46 1.76 1.05; N(l) 4.49 -0.37 1.02; N(l) 3.07 -2.89 1.06"}, "run_times": ["a search for a fragment's layers with the learned potential PET-MAD (84 atoms): 798 s on 16 vCPUs (AMD EPYC).", "anneals by molecular dynamics, and relaxations with a learned potential, and not DFT (70 atoms): 89 s on one shared H100.", "relaxations with a learned potential, and not DFT, 2 runs (70 to 73 atoms): 1 s each on one shared H100.", "rev-vdW-DF2 relaxation of a slab in our DFT code, 9 runs (70 to 73 atoms): 25 to 174 s each on 16 vCPUs (AMD EPYC, Intel Xeon).", "rev-vdW-DF2 single point on a slab in our DFT code, with a search for lower electronic states, 4 runs (70 to 73 atoms): 19 to 361 s each on 16 vCPUs (AMD EPYC).", "a search for a fragment's poses with the learned potential PET-MAD (67 atoms): 75 s on 16 vCPUs (AMD EPYC).", "a search for a fragment's poses among spectators with the learned potential PET-MAD (73 atoms): 119 s on 16 vCPUs (AMD EPYC).", "r²SCAN+rVV10 single point on a slab in our DFT code, with a search for lower electronic states, 2 runs (70 to 73 atoms): 133 to 151 s each on 16 vCPUs (AMD EPYC).", "optB88-vdW single point on a slab in our DFT code, with a search for lower electronic states, 2 runs (70 to 73 atoms): 35 to 47 s each on 16 vCPUs (AMD EPYC).", "RPBE single point on a slab in our DFT code, with a search for lower electronic states, 2 runs (70 to 73 atoms): 32 to 33 s each on 16 vCPUs (AMD EPYC).", "rev-vdW-DF2 force constants of an adsorbate by finite differences in our DFT code (73 atoms): 664 s on 16 vCPUs (Intel Xeon)."]}